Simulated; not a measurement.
{"formula": "AgI", "space_group": "P6_3mc", "property": "relaxed structure and ground state", "method": {"name": "PBE0", "program": "dft", "in_general": "The crystal is relaxed with density functional theory in a plane-wave PAW code, using PBE0, a hybrid functional with a quarter of exact exchange, with spin. DFT starts from a learned potential's guess (PET-MAD or PET-OMat) where that lies near the starting structure, and from the starting structure too where the guess goes far. A few collinear magnetic orders are tried wherever a moment survives, and the relaxation keeps the starting symmetry unless such an order lowers it. All this is at 0 K, for perfectly ordered crystals, without zero-point energy, spin–orbit coupling, a Hubbard U or long-range dispersion forces. Here r²SCAN relaxes each crystal first and searches its magnetic orders. PBE0 then relaxes it again on a coarser k-mesh, and its energy is corrected to the usual mesh by the change that r²SCAN shows between the two. In HSE06, where we tested it, that leaves an error of about 2 meV per atom in an insulator, and up to 20 in a metal. Where both functionals give a crystal no moments and a gap of over 0.15 eV, and r²SCAN shows that the coarser mesh displaces its structure, that is corrected in the same way.", "caveats": ["Spin–orbit coupling, which is left out, may narrow this gap. In our tests on 207 iodides, pooled over methods from PBE and r²SCAN to hybrids and G₀W₀, it took 0.2 eV off the gap in the median, and up to 0.5."]}, "structure": {"cell": {"a": 4.681, "c": 7.637}, "sites": [["Ag", "2b", "1/3", "2/3", 0], ["I", "2b", "1/3", "2/3", 0.3751]], "relaxed_in": "PBE0", "starting_structure": "a measured one from the Crystallography Open Database", "before_relaxation": {"space_group": "P6_3mc", "cell": {"a": 4.59, "c": 7.52}, "sites": [["Ag", "2b", "1/3", "2/3", 0], ["I", "2b", "1/3", "2/3", 0.37]]}}, "values": {"volume_Å3_per_atom": 36.23, "density_g_per_cm3": 5.38, "formation_energy_eV_per_atom": -0.433, "band_gap_eV": 3.2, "least_direct_gap_eV": 3.2, "magnetic_order": "none"}, "measured": ["Measured at an unlisted temperature: a = 4.590 Å and c = 7.520 Å (Helmholz, The Journal of Chemical Physics, 1935; COD 1011025). Cells that old were often given in kX units, and so may be 0.2% too short. The relaxed volume is 5.6% larger. In the measured cell, the relaxed fractional coordinates put every atom within 0.02 Å of its measured place."], "notes_on_the_results": {"notes": ["Relaxed AgI: space group P6_3mc, 4 atoms in the primitive cell, 36.23 Å³ per atom, 5.38 g/cm³", "Neighbours: Ag has 4 I (1 at 2.86 and 3 at 2.87 Å) [AgI₄ tetrahedron]. I has 4 Ag (1 at 2.86 and 3 at 2.87 Å).", "Formation energy: −0.433 eV per atom, from fcc Ag (space group Fm-3m) and solid I₂ (space group Cmce).", "Magnetism: no moments.", "r²SCAN had relaxed the crystal to 35.57 Å³ per atom.", "Band gap (PBE0): 3.20 eV, direct, at Γ. Spin–orbit coupling, which is left out, may narrow this gap. In our tests on 207 iodides, pooled over methods from PBE and r²SCAN to hybrids and G₀W₀, it took 0.2 eV off the gap in the median, and up to 0.5. On this structure r²SCAN's gap is 1.86 eV, and direct."]}, "run_times": {"this_calculation": ["The learned potential PET-MAD, first guess at the structure, which DFT may not use (4 atoms): 11 s on 4 vCPUs (AMD EPYC).", "r²SCAN single point, 3 runs (4 atoms): from 2 s (48 k-points) to 7 s (75 k-points, spin-polarised) on 4 vCPUs (AMD EPYC), summing to 12 s.", "r²SCAN relaxation, 2 runs (4 atoms): 9 s (75 k-points, 5 steps) and 15 s (320 k-points, 4 steps) on 4 vCPUs (AMD EPYC).", "PBE0 relaxation (4 atoms, 48 k-points, 4 steps): 41 s on 16 vCPUs (AMD EPYC).", "r²SCAN single point with band energies, 2 runs (4 atoms, 75 k-points): 7 s (bands at 60 k-points) and 7 s (bands at 3 k-points) on 4 vCPUs.", "PBE0 single point (4 atoms, 75 k-points): 6 s on 16 vCPUs (AMD EPYC).", "Together these used 17 vCPU-minutes."]}}